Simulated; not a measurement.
{"formula": "La8GaGe2", "space_group": "C2/m", "property": "plasma frequency and Fermi velocity", "method": {"name": "r²SCAN", "program": "The DFT code and BoltzTraP2 26.3.1", "known_error": "In our tests on 28 metals, its plasma frequencies missed the measured ones by 13% in the median and were mostly too high, most of all in the magnets Fe and FeSn, at 1.7 and 2.6 times the measured."}, "notes": ["BoltzTraP2 interpolated the bands from 3958 irreducible k-points. The sums over the Fermi surface are at 300 K, without spin–orbit coupling. The plasma frequency is Drude's, unscreened. All electrons are taken to have one mean free path λ, which isn't calculated. Correlations that make electrons heavier are left out.", "These are the figures of the magnetic order that is given, and can change much with that order."], "caution": "The crystal's structure or ground state is in some doubt; see the notes after the results.", "values": {"plasma_frequency_eV": 2.05, "rms_fermi_velocity_1e5_m_per_s": 2.4, "resistivity_times_mean_free_path_1e-16_ohm_m2": 30.2, "lowest_plasma_frequency_eV": 1.83, "highest_plasma_frequency_eV": 2.21, "resistivity_times_mean_free_path_along_best_axis_1e-16_ohm_m2": 26.7, "resistivity_times_mean_free_path_along_worst_axis_1e-16_ohm_m2": 36.4, "spin_polarisation_of_current_percent": 1}, "structure": {"cell": {"a": 18.684, "b": 4.896, "c": 7.916, "beta": 111}, "sites": [["La", "4i", 0.0852, 0, 0.4566], ["La", "4i", 0.1658, 0, 0.9645], ["La", "4i", 0.2935, 0, 0.6801], ["La", "4i", 0.4866, 0, 0.2351], ["Ga", "2a", 0, 0, 0], ["Ge", "4i", 0.3248, 0, 0.3053]], "relaxed_in": "r²SCAN", "starting_structure": "a calculated one from the Alexandria database"}, "ground_state": {"method": "r²SCAN", "program": "dft", "energy_above_hull_meV_per_atom": 86, "magnetic_order": "ferromagnetic"}, "notes_on_the_results": {"notes": ["The plasma frequency is 2.21 eV at 29° from the normal to the ab plane, 2.10 at 10° from [10−1] and 1.83 along b, with a root mean square of 2.05.", "The resistivity times λ is 26.7 × 10⁻¹⁶ Ω m² at 30° from [101], 29.2 at 16° from [10−1] and 36.4 along b, with a harmonic mean of 30.2.", "The mean plasma frequency is 1.46 eV for the majority spin and 1.44 eV for the minority spin, which add in squares. In these sums the two spins have 0.45 and 0.41 states per eV and atom, with root-mean-square velocities of 2.36 and 2.45 × 10⁵ m/s. With one relaxation time, the current's spin polarisation is 1%, in favour of the majority spin.", "The remaining notes are on the crystal's structure and ground state.", "DFT often gives a metal weak moments that the real one lacks, so this one's may not be real."]}, "run_times": {"this_property": ["r²SCAN single point with band energies, 14 runs (11 atoms, 300 k-points, spin-polarised): from 76 s (bands at 69 k-points) to 2.9 min (bands at 320 k-points) on 16 vCPUs (AMD EPYC), summing to 31 min.", "BoltzTraP2, band interpolation and Boltzmann transport, 4 runs (11 atoms): from 5 s (18 bands, 69 irreducible k-points) to 11 s (18 bands, 1,352 irreducible k-points) on 4 vCPUs (AMD EPYC), summing to 26 s.", "BoltzTraP2, band interpolation and Boltzmann transport (11 atoms, 18 bands, 3,958 irreducible k-points): 44 s on 32 vCPUs (AMD EPYC).", "Together these used 8.7 vCPU-hours."]}}